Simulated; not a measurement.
{"formula": "GdCoAl5", "space_group": "P4/mmm", "property": "magnetic ground state among collinear orders", "method": {"name": "r²SCAN", "program": "dft", "known_error": "On compounds whose moments are Gd's in our tests, it told rightly whether a magnet has a net moment or is an antiferromagnet in 74 of 88, and gave a net moment to 14 of the 68 antiferromagnets. Its competing phases and elements may have used any of our builds. Put on one zero, their energies agreed within 0.13 meV per atom in nine of ten, but about one magnetic run in fifty ended in another state."}, "notes": ["The moments are spins alone, and a site's is that within a sphere whose radius is about 0.4 of its atom's shortest bond.", "r²SCAN puts the magnetic metals Cr, Fe and Co too low in energy beside many of their compounds, so one that has been made can seem unstable, most of all where that element is among its competing phases.", "r²SCAN can choose the wrong magnetic order in a metal."], "caution": "Some of these results are doubtful; see the notes after them.", "structure": {"cell": {"a": 4.189, "c": 6.851}, "sites": [["Gd", "1a", 0, 0, 0], ["Co", "1b", 0, 0, 0.5], ["Al", "1c", 0.5, 0.5, 0], ["Al", "4i", 0, 0.5, 0.3129]], "relaxed_in": "r²SCAN", "starting_structure": "a calculated one from the Alexandria database"}, "values": {"magnetic_order": "antiferromagnetic", "kind_of_order_is_decided_in_this_method": true, "net_moment_μB_per_formula_unit": 0.0, "site_moments_μB": {"Gd": [7.13, -7.13], "Co": [0.03, -0.03]}, "list_of_orders": [{"order": "the ground state's order (spins opposed in half of the Gd–Gd pairs at 4.19 Å and none at 6.86 Å)", "energy_meV_per_magnetic_atom": -38}, {"order": "spins opposed in half of the Gd–Gd pairs at 4.19 Å and all at 6.86 Å", "energy_meV_per_magnetic_atom": -32}, {"order": "spins opposed in all of the Gd–Gd pairs at 4.19 Å and none at 6.86 Å", "energy_meV_per_magnetic_atom": -21}, {"order": "spins opposed in all of the Gd–Gd pairs at 4.19 Å and all at 6.86 Å", "energy_meV_per_magnetic_atom": -18.6}, {"order": "parallel spins", "energy_meV_per_magnetic_atom": 0}]}, "ground_state": {"method": "r²SCAN", "program": "dft", "energy_above_hull_meV_per_atom": 21}, "notes_on_the_results": {"notes": ["By their coarse meshes of k-points, the list's energies can be several meV off.", "Spins are opposed in half of the Gd–Gd pairs at 4.19 Å and in all at 5.92 Å. The spins form alternating (100) layers, 4.2 Å apart.", "This is the lowest state found from six collinear starts. The list's distances and energies, per Gd, are from rougher runs with fewer k-points, on the structure relaxed from parallel spins. With the two compared states relaxed and with the full k-points, this state lies 31 meV per Gd below parallel spins. The list leaves out further states, from −1.9 up."]}}